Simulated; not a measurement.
{"formula": "Rb2Sn2Ge2O7", "space_group": "P-3m1", "property": "Mössbauer parameters", "of": {"nucleus": "119Sn"}, "method": {"name": "r²SCAN", "program": "dft", "known_error": "In our tests its isomer shifts missed 27 measured ones by 0.12 mm/s on average, and its splittings were typically a quarter off, and too large for tin(II)."}, "notes": ["The parameters are for atoms at rest. Velocities are for the γ ray of 23.87 keV. The splitting has the sign of eQVzz, for the excited level's tabulated quadrupole moment Q of −132 mb (Stone, IAEA, INDC(NDS)-0833, 2021).", "The isomer shift is against CaSnO₃ or SnO₂, from the density at the nucleus by a straight line that is fitted to the measured shifts of 27 sites. How well it ranks similar crystals hasn't been tested.", "Spin–orbit coupling is left out, which can move the gradients at and beside Sn. In our tests it moved some heavy elements' by next to nothing, and Bi's in Bi₂Se₃ by over half.", "The remaining notes are on the crystal's structure and ground state.", "The gap in r²SCAN is typically 20 to 30% too narrow, by our tests."], "structure": {"cell": {"a": 5.756, "c": 8.152}, "sites": [["Rb", "2d", "1/3", "2/3", 0.4066], ["Sn", "2d", "1/3", "2/3", 0.8718], ["Ge", "2c", 0, 0, 0.2151], ["O", "1a", 0, 0, 0], ["O", "6i", 0.1663, 0.8337, 0.7166]], "relaxed_in": "r²SCAN", "starting_structure": "a calculated one, made by putting other elements into a structure from the Materials Project or the Crystallography Open Database and relaxing it with the learned potential PET-OMat"}, "values": {"sites": {"Sn": {"isomer_shift_mm_per_s": 2.54, "quadrupole_splitting_mm_per_s": 2.03, "Vzz_1e21_V_per_m2": -24.5, "asymmetry": 0, "Vzz_axis": "along c"}}}, "ground_state": {"method": "r²SCAN", "program": "dft", "energy_above_hull_meV_per_atom": 0, "magnetic_order": "none"}, "notes_on_the_results": {"notes": ["By Löwdin's projections, Sn's valence shell holds 1.57 s and 1.54 p electrons, of which the p orbital along the axis of Vzz holds 0.73 electrons, and the two across it 0.41 each on average. These counts move charge from anions to cations, so they compare only between sites with like neighbours, and to about 0.03 electron. In our tests such counts followed large changes of a gradient, but not always those of about 10%. In a few test crystals an s electron was worth about +3.6 mm/s of shift, and a p electron −0.4."]}, "run_times": {"this_property": ["r²SCAN single point with electric field gradients (13 atoms, 240 k-points): 22 s on 4 vCPUs (Intel Xeon).", "r²SCAN single point (13 atoms, 240 k-points): 32 s on 4 vCPUs (Intel Xeon).", "Together these used 3.6 vCPU-minutes."]}}